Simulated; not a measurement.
{"formula": "SrFeF5", "space_group": "P2_1/c", "property": "effective masses", "method": {"name": "r²SCAN+U without spin–orbit coupling or phonons, as the bare bands' conductivity masses, averaged over each edge's carriers at 300 K", "program": "The DFT code and BoltzTraP2 26.3.1"}, "notes": ["A carrier's mass is the harmonic mean over directions.", "The distance to the next band is the least at one k-point, among the states within 0.1 eV of the edge.", "The moments are held in their order, which a real crystal may have lost at 300 K. Another order, even of nearly the same energy, can halve or double a heavy mass.", "Values are capped at 50 mₑ. A heavier mass is only rough, and the interpolation's noise can make it far too light.", "These masses can depend strongly on the U, and with the same U two codes differed by a quarter in one of our tests. Real carriers in such a crystal may hop as small polarons, which are left out.", "Coordinates of k are in the reciprocal axes of the conventional cell.", "The remaining notes are on the crystal's structure and ground state.", "A crystal with this formula and space group has been made, but this one began from another, predicted structure, and needn't have the same arrangement of atoms.", "In our tests on five chlorides and bromides, the gap in r²SCAN with a U was up to 1.5 eV too narrow. We have tested no fluoride, whose gap may be several eV too narrow.", "r²SCAN+U can choose the wrong magnetic order, or give one to a crystal that really has none."], "caution": "Some of these results are doubtful; see the notes after them.", "structure": {"cell": {"a": 5.674, "b": 10.514, "c": 7.843, "beta": 109.69}, "sites": [["Sr", "4e", 0.0309, 0.0198, 0.2565], ["Fe", "4e", 0.3883, 0.2461, 0.5979], ["F", "4e", 0.1036, 0.1276, 0.5514], ["F", "4e", 0.1483, 0.1159, 0.0083], ["F", "4e", 0.349, 0.2111, 0.337], ["F", "4e", 0.3411, 0.6434, 0.363], ["F", "4e", 0.4046, 0.6039, 0.8191]], "relaxed_in": "r²SCAN+U (U = 2.5 eV on Fe)", "starting_structure": "a guess, made by putting other elements into another crystal's structure, and relaxing or resizing it with learned potentials"}, "values": {"electron_mass_mₑ": "over 50", "electron_masses_by_direction_mₑ": {"at 5° from c": "over 50", "at 5° from the normal to the bc plane": "over 50", "along b": "over 50"}, "electron_density_of_states_mass_mₑ": "over 50", "conduction_bottom_at": "zone-boundary point k = (0.5, 0.5, −0.5)", "distance_to_the_next_conduction_band_of_its_spin_eV": 0.0, "hole_mass_mₑ": 19, "hole_masses_by_direction_mₑ": {"along b": 6.4, "at 5° from a": "over 50", "at 5° from the normal to the ab plane": "over 50"}, "hole_density_of_states_mass_mₑ": 19, "effective_density_of_valence_states_at_300_K_per_cm3": 2.1e+21, "valence_top_at": "zone-boundary point k = (0.5, 0, −0.5)", "distance_to_the_next_valence_band_of_its_spin_eV": 0.01}, "ground_state": {"method": "r²SCAN+U", "program": "dft", "energy_above_hull_meV_per_atom": 30, "magnetic_order": "antiferromagnetic"}, "notes_on_the_results": {"notes": ["The conduction band comes within 0.02 eV of its bottom at the zone-boundary point k = (0.5, 0, −0.5) too.", "Electrons, whose edge lies at the zone-boundary point k = (0.5, 0.5, −0.5): 740 mₑ at 5° from c, 2800 at 5° from the normal to the bc plane and 6400 along b, with a harmonic mean of 1600. Their band comes within 0.02 eV of that edge at the zone-boundary point k = (0.5, 0, −0.5), where the gap counts as direct. Their density-of-states mass, with all bands and valleys, is 60 mₑ. Two bands of one spin meet at the edge, to within 5 meV.", "Holes, whose edge lies at the zone-boundary point k = (0.5, 0, −0.5): 6.37 mₑ along b, 560 at 5° from a and 1500 at 5° from the normal to the ab plane, with a harmonic mean of 18.8. Their density-of-states mass, with all bands and valleys, is 19.4 mₑ. At the edge's own wavevector, the next band of its spin lies 0.15 eV lower. Among the states within 0.1 eV of the edge, that vertical distance falls to about 0.01 eV.", "The remaining notes are on the crystal's structure and ground state.", "The crystal lies 30 meV per atom above another structure of this formula, a measured one (COD 1525539) in space group P2_1/c too but with its atoms arranged differently."], "on_the_method": {"known_error": "We have no test on magnets or on bands as narrow as its electrons' and holes', whose masses depend strongly on the functional and the U, and whose real carriers often hop as small polarons."}}, "run_times": {"this_property": ["r²SCAN+U single point with band energies, 5 runs (28 atoms, 90 k-points, spin-polarised): from 21 s (bands at 1 k-point) to 3.0 min (bands at 320 k-points) on 16 vCPUs, summing to 8.0 min.", "BoltzTraP2, band interpolation and Boltzmann transport (28 atoms, 16 bands, 330 irreducible k-points): 7 s on 4 vCPUs (AMD EPYC).", "Together these used 2.1 vCPU-hours."]}}